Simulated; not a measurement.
{"formula": "Ba2InSbO6", "space_group": "Fm-3m", "property": "surface energy and band edges", "of": {"face": "(1 1 0)", "termination": "2 O, with Ba2InSbO2 at 1.41 Å beneath it as cut"}, "method": {"name": "r²SCAN on a slab, with HSE06 for the band edges that are marked so", "program": "dft", "known_error": "In our tests on ten faces, ionisation energies were on average 0.4 eV off in HSE06 and 0.8 in r²SCAN, and up to 1.1 and 1.7 too low (MgO), and seven faces' affinities 0.3 and 0.4 eV off on average, and up to 0.9 and 1.2; the surface energy is untested."}, "notes": ["The band edges are the crystal's own, and leave out the face's states in the gap.", "The cut parts a slightly buckled plane of atoms, and a face that ends in the whole plane can have very different values.", "The cut breaks 24.7 Ba–O (2.93 Å) and 8.2 In–O (2.16 Å) bonds per nm², for the two new faces together.", "The slab is bare and stoichiometric. A learned potential (PET-OMat) chose its cut and starting positions, from which r²SCAN relaxed it, with its middle held. A reconstruction may have been missed.", "The values leave out spin–orbit coupling.", "The remaining notes are on the crystal's structure and ground state.", "The gap of an oxide of Zn, Cd, In or tetravalent Sn in r²SCAN is often half the real one."], "values": {"surface_energy_J_per_m2": 1.49, "ionisation_energy_eV": 6.4, "electron_affinity_eV": 4.74, "ionisation_energy_hse06_eV": 7.16, "electron_affinity_hse06_eV": 4.54, "gap_at_face_eV": 1.1, "filled_surface_states_above_valence_top_eV": 0.56, "tensile_surface_stress_averaged_over_directions_N_per_m": -0.3, "outer_atoms_move_out_from_slab_middle_A": {"O": -0.16}}, "structure": {"cell": {"a": 8.291}, "sites": [["Ba", "8c", 0.25, 0.25, 0.25], ["In", "4a", 0, 0, 0], ["Sb", "4b", 0.5, 0.5, 0.5], ["O", "24e", 0.26, 0, 0]], "relaxed_in": "r²SCAN", "starting_structure": "a calculated one from the Materials Cloud three-dimensional crystals database, as copied in the data set Massive Atomic Diversity", "slab": {"atoms": 60, "thickness_A": 17.6, "surface_cell": {"a": 5.86, "b": 8.29, "gamma": 90.0}}}, "ground_state": {"method": "r²SCAN", "program": "dft", "energy_above_hull_meV_per_atom": 0, "magnetic_order": "none"}, "run_times": {"this_property": ["The learned potential PET-OMat, first guess at the structure, which DFT may not use (10 atoms): 7 s on 4 vCPUs (Intel Xeon).", "The learned potential PET-OMat, screening and relaxations of candidate slabs, 3 runs (at most 128 atoms): from 72 s (1 face) to 3.7 min (8 faces) on 16 vCPUs (AMD EPYC), summing to 6.9 min.", "r²SCAN single point, 11 runs: from 12 s (10 atoms, 96 k-points) to 77 s (10 atoms, 1,400 k-points) on 4 vCPUs (AMD EPYC), summing to 6.5 min.", "r²SCAN single point, 5 runs (cell with vacuum): from 19 s (50 atoms, 25 k-points) to 80 s (50 atoms, 100 k-points) on 16 vCPUs (AMD EPYC), summing to 2.9 min.", "r²SCAN relaxation in a fixed cell, 5 runs (cell with vacuum): from 13 s (30 atoms, 9 k-points, 5 steps) to 56 s (60 atoms, 6 k-points, 11 steps) on 16 vCPUs (AMD EPYC), summing to 2.5 min.", "r²SCAN single point with band energies, 2 runs (cell with vacuum): 42 s (50 atoms, 25 k-points, bands at 17 k-points) and 61 s (60 atoms, 12 k-points, bands at 22 k-points) on 16 vCPUs (AMD EPYC).", "r²SCAN single point with band energies (10 atoms, 4×4×4 k-mesh, bands at 1 k-point): 8 s on 4 vCPUs (AMD EPYC).", "HSE06 single point (10 atoms, 4×4×4 k-mesh): 10 s on 16 vCPUs (Intel Xeon).", "HSE06 single point, 2 runs (cell with vacuum): 2.5 min (30 atoms, 9 k-points) and 9.0 min (40 atoms, 6 k-points) on 16 vCPUs (AMD EPYC).", "Together these used 7.3 vCPU-hours.", "These runs were for 4 cuts of its faces together."]}}